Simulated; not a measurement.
{"formula": "Au4SnSb", "space_group": "C2/m", "property": "Mössbauer parameters", "of": {"nucleus": "119Sn"}, "method": {"name": "r²SCAN", "program": "dft", "known_error": "In our tests its isomer shifts missed 27 measured ones by 0.12 mm/s on average, and its splittings were typically a quarter off, and too large for tin(II)."}, "notes": ["The parameters are for atoms at rest. Velocities are for the γ ray of 23.87 keV. The splitting has the sign of eQVzz, for the excited level's tabulated quadrupole moment Q of −132 mb (Stone, IAEA, INDC(NDS)-0833, 2021).", "The isomer shift is against CaSnO₃ or SnO₂, from the density at the nucleus by a straight line that is fitted to the measured shifts of 27 sites. How well it ranks similar crystals hasn't been tested.", "Spin–orbit coupling is left out, which can move the gradients at and beside Au, Sn and Sb. In our tests it moved some heavy elements' by next to nothing, and Bi's in Bi₂Se₃ by over half.", "The remaining notes are on the crystal's structure and ground state.", "Another structure of this formula, one from Alexandria in space group P1, lies 24 meV per atom below the crystal."], "structure": {"cell": {"a": 8.675, "b": 5.075, "c": 6.481, "beta": 117.12}, "sites": [["Au", "4i", 0.168, 0, 0.5047], ["Au", "4i", 0.3354, 0, 0.0057], ["Sn", "2a", 0, 0, 0], ["Sb", "2d", 0, 0.5, 0.5]], "relaxed_in": "r²SCAN", "starting_structure": "a calculated one from the Alexandria database"}, "values": {"sites": {"Sn": {"isomer_shift_mm_per_s": 2.54, "quadrupole_splitting_mm_per_s": -0.74, "Vzz_1e21_V_per_m2": 8.88, "asymmetry": 0.21, "Vzz_axis": "towards a neighbouring Au"}}}, "ground_state": {"method": "r²SCAN", "program": "dft", "energy_above_hull_meV_per_atom": 73, "magnetic_order": "none"}, "notes_on_the_results": {"notes": ["By Löwdin's projections, Sn's valence shell holds 1.77 s and 2.67 p electrons, of which the p orbital along the axis of Vzz holds 0.80 electrons, and the two across it 0.93 each on average. These counts move charge from anions to cations, so they compare only between sites with like neighbours, and to about 0.03 electron. In our tests an imbalance of under 0.2 electron followed the gradient poorly. In a few test crystals an s electron was worth about +3.6 mm/s of shift, and a p electron −0.4."]}, "run_times": {"this_property": ["r²SCAN single point with electric field gradients, 2 runs (6 atoms): 12 s (1,536 k-points) and 25 s (3,072 k-points) on 16 vCPUs (AMD EPYC).", "r²SCAN single point (6 atoms, 720 k-points): 26 s on 4 vCPUs (AMD EPYC).", "Together these used 12 vCPU-minutes."]}}